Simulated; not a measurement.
{"formula": "Y5InSi2", "space_group": "I4/mcm", "property": "electric field gradients and quadrupole couplings", "method": {"name": "r²SCAN", "program": "dft", "known_error": "In our tests on 74 crystals, none a known magnet or with a U, 83 quadrupole couplings lay typically 10% from the measured ones, but small ones can be far off, and in four salts with nearly degenerate d orbitals Fe's Mössbauer splittings were mostly 1.6 to 3 times too large."}, "notes": ["The gradients are for atoms at rest. Vzz is the tensor's principal value of largest size. A coupling is the size of eQVzz/h, for the isotope's tabulated quadrupole moment Q (Stone, IAEA, INDC(NDS)-0833, 2021). A site's number counts its element's sites in the structure's order.", "Spin–orbit coupling is left out, which can move the gradients at and beside In. In our tests it moved some heavy elements' by next to nothing, and Bi's in Bi₂Se₃ by over half.", "The gradients are those of the magnetic state, whose order, uneven filling of the orbitals or slight distortion can give a site a gradient or an asymmetry that the structure's symmetry forbids. Where it makes a site's atoms differ, the largest is given. An NQR line leaves out the hyperfine field of that order, which would split it."], "caution": "Some of these results are doubtful; see the notes after them.", "structure": {"cell": {"a": 7.782, "c": 13.851}, "sites": [["Y", "4c", 0, 0, 0], ["Y", "16l", 0.1624, 0.6624, 0.1386], ["In", "4a", 0, 0, 0.25], ["Si", "8h", 0.3617, 0.8617, 0]], "relaxed_in": "r²SCAN", "starting_structure": "a calculated one from the Alexandria database"}, "values": {"sites": {"Y1": {"Vzz_1e21_V_per_m2": 8.76, "asymmetry": 0.0}, "Y2": {"Vzz_1e21_V_per_m2": 1.3, "asymmetry": 0.86}, "In": {"Vzz_1e21_V_per_m2": -1.07, "asymmetry": 0.0, "Vzz_axis": "along c (towards a neighbouring Y)", "isotope": "115In", "quadrupole_coupling_size_MHz": 19.9, "highest_NQR_line_MHz": 3.32}, "Si": {"Vzz_1e21_V_per_m2": 2.28, "asymmetry": 0.34}}}, "ground_state": {"method": "r²SCAN", "program": "dft", "energy_above_hull_meV_per_atom": 0, "magnetic_order": "antiferromagnetic"}, "notes_on_the_results": {"notes": ["By Löwdin's projections, In's p orbital along the axis of Vzz holds 0.99 electrons, and the two across it 1.00 each on average. These counts move charge from anions to cations, so they compare only between sites with like neighbours, and to about 0.03 electron. In our tests an imbalance of under 0.2 electron followed the gradient poorly.", "At Y1, Y2 and Si, a coarser mesh of k-points may change the gradient by up to a quarter, or by 0.04 × 10²¹ V/m² where it is small.", "Where the asymmetry is near 1, Vzz's sign and axis say little.", "The remaining notes are on the crystal's structure and ground state.", "Each spin is spread over several atoms or lies between them. The spin density's absolute value adds up to 1.20 μB per formula unit, and the moments within atomic spheres, without their signs, to 0.33. The state that counts as parallel spins has a net moment of 0.89 μB per formula unit. DFT often gives a metal weak moments that the real one lacks, so this one's may not be real.", "Another opposed order of its spins, which wasn't relaxed, may lie as low, and would have somewhat different moments and bands."]}, "run_times": {"this_property": ["r²SCAN single point with electric field gradients, 2 runs (32 atoms, spin-polarised): 4.3 min (64 k-points) and 13 min (128 k-points) on 4 vCPUs (Intel Xeon).", "r²SCAN single point (32 atoms, 128 k-points, spin-polarised): 6.5 min on 4 vCPUs (Intel Xeon).", "Together these used 96 vCPU-minutes."]}}